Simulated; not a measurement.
{"formula": "C24H28Nd2O26", "space_group": "P-1", "property": "surface energy and band edges", "of": {"face": "(0 0 1)", "termination": "O, with H at 0.16 Å and HO at 0.29 Å beneath it as cut"}, "method": {"name": "r²SCAN+rVV10 on a slab, with HSE06 for the band edges that are marked so", "program": "our DFT code", "known_error": "In our tests on ten faces, ionisation energies were on average 0.4 eV off in HSE06 and 0.8 in r²SCAN, and up to 1.1 and 1.7 too low (MgO), and seven faces' affinities 0.3 and 0.4 eV off on average, and up to 0.9 and 1.2; the surface energy is untested."}, "notes": ["Layers, chains or molecules can stay where the learned potential left them, with forces under the limit, so the outer atoms' moves are unsure.", "The cut breaks 5.4 Nd–O (2.48 to 2.66 Å) bonds per nm², besides 5.4 H···O (1.69 to 2.04 Å) hydrogen bonds, for the two new faces together.", "The band edges leave out the 4f levels of Nd, which may really lie in the gap and set the ionisation energy or the affinity.", "The slab is bare and stoichiometric. A learned potential (PET-OMat) chose its cut and starting positions, from which r²SCAN+rVV10 relaxed it, with its middle held. A reconstruction may have been missed.", "The remaining notes are on the crystal's structure and ground state.", "Nd is calculated as trivalent, with its 4f electrons held in the core, so their moment and levels are left out. Its PAW file is pslibrary's, regenerated with an added f projector that was set by agreement with VASP.", "The gap in r²SCAN+rVV10 is usually too narrow, but the 4f levels that are left out, above all Pr's and Tb's, can really lie inside a wide gap, and make the real one narrower still."], "structure": {"cell": {"a": 7.926, "b": 9.677, "c": 10.846, "alpha": 74.76, "beta": 74.22, "gamma": 75.6}, "sites": [["Nd", "2i", 0.0429, 0.297, 0.1421], ["H", "2i", 0.0225, 1.017, 0.7427], ["H", "2i", -0.0129, 0.4605, 0.7204], ["H", "2i", 0.0869, 0.1452, 0.5188], ["H", "2i", 0.1449, 0.9734, 0.1398], ["H", "2i", 0.1843, 0.7705, 0.5399], ["H", "2i", 0.2398, 0.79, 0.9691], ["H", "2i", 0.2296, 0.5566, 0.0878], ["H", "2i", 0.2607, 0.4547, 0.4095], ["H", "2i", 0.3186, 0.6639, 0.89], ["H", "2i", 0.3099, 0.0248, 0.9521], ["H", "2i", 0.3326, 0.4379, 0.1905], ["H", "2i", 0.3695, 0.9649, 0.7381], ["H", "2i", 0.4627, 0.8923, 0.9344], ["H", "2i", 0.447, 0.7866, 0.2201], ["C", "2i", 0.2154, 0.3299, 0.8592], ["C", "2i", 0.2272, 0.4047, 0.6164], ["C", "2i", 0.2785, 0.1394, 0.3157], ["C", "2i", 0.3107, 0.3346, 0.7215], ["C", "2i", 0.3171, 0.0481, 0.5464], ["C", "2i", 0.327, 0.4033, 0.4897], ["C", "2i", 0.3914, 0.6594, 0.6716], ["C", "2i", 0.3915, 0.0675, 0.4107], ["C", "2i", 0.4077, 0.7264, 0.4289], ["C", "2i", 0.4265, 0.9806, 0.6337], ["C", "2i", 0.4922, 0.6601, 0.5351], ["C", "2i", 0.4904, 0.2679, 0.698], ["O", "2i", 0.0333, 0.0357, 0.171], ["O", "2i", 0.0537, 0.4707, 0.63], ["O", "2i", 0.1112, 0.4431, 0.8948], ["O", "2i", 0.1149, 0.1942, 0.3592], ["O", "2i", 0.1414, 0.0936, 0.595], ["O", "2i", 0.2145, 0.6986, 0.9592], ["O", "2i", 0.223, 0.7093, 0.6885], ["O", "2i", 0.2389, 0.2135, 0.9441], ["O", "2i", 0.2216, 0.4673, 0.1575], ["O", "2i", 0.2332, 0.7873, 0.444], ["O", "2i", 0.3379, 0.1501, 0.1936], ["O", "2i", 0.3412, 0.9194, 0.9845], ["O", "2i", 0.4676, 0.6136, 0.7665]], "relaxed_in": "r²SCAN+rVV10", "starting_structure": "a measured one from the Crystallography Open Database", "slab": {"atoms": 240, "thickness_A": 30.6, "surface_cell": {"a": 7.93, "b": 9.68, "gamma": 75.6}}}, "values": {"surface_energy_J_per_m2": 0.47, "ionisation_energy_eV": 5.52, "electron_affinity_eV": 3.38, "ionisation_energy_hse06_eV": 5.92, "electron_affinity_hse06_eV": 3.03, "gap_at_face_eV": 2.14, "tensile_surface_stress_averaged_over_directions_N_per_m": 0.0, "outer_atoms_move_out_from_slab_middle_A": {"O": -0.24}}, "ground_state": {"method": "r²SCAN+rVV10", "program": "our DFT code", "energy_above_hull_meV_per_atom": 114, "magnetic_order_without_4f_moments": "none"}, "run_times": {"this_property": ["The learned potential PET-OMat, first guess at the structure, which DFT may not use (80 atoms): 58 s on 4 vCPUs (AMD EPYC).", "The learned potential PET-OMat, screening and relaxations of candidate slabs, 6 runs: from 10 s (at most 128 atoms) to 26 min (at most 200 atoms, 8 faces) on 16 vCPUs (AMD EPYC), summing to 45 min.", "Our DFT code, r²SCAN+rVV10 relaxation in a fixed cell, 5 runs (cell with vacuum): from 3.1 min (160 atoms, 4 k-points, 15 steps) to 4.8 min (240 atoms, 6 k-points, 9 steps) on 16 vCPUs (Intel Xeon), summing to 19 min.", "Our DFT code, r²SCAN+rVV10 single point, 10 runs: from 21 s (80 atoms, 16 k-points) to 2.7 min (240 atoms, 9 k-points, cell with vacuum) on 16 vCPUs (Intel Xeon), summing to 11 min.", "Our DFT code, r²SCAN+rVV10 single point with band energies, 4 runs: from 15 s (80 atoms, 18 k-points, bands at 1 k-point) to 6.1 min (240 atoms, 9 k-points, bands at 17 k-points, cell with vacuum) on 16 vCPUs (Intel Xeon), summing to 9.7 min.", "Our DFT code, HSE06 single point with band energies (80 atoms, 12 k-points, bands at 1 k-point): 6.1 min on 32 vCPUs (Intel Xeon).", "Our DFT code, HSE06 single point, 2 runs (160 atoms, 4 k-points, cell with vacuum): 77 min to 5.0 h each on 32 vCPUs (Intel Xeon).", "Together these used 225 vCPU-hours.", "These runs were for 3 cuts of its faces together."]}}